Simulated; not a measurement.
{"material": "amorphous Si₃₉Ge₂₆Te₃₅", "nominal_atomic_percent": {"Ge": 26.0, "Si": 39.0, "Te": 35.0}, "how_its_cells_were_made": "A learned potential (a NEP) cooled 6 melts of about 100 atoms (starting temperature 1200 K) at 0.7 K/ps, under 0.3 GPa, and another, PET-MAD, annealed them. VASP, in r²SCAN+rVV10 without spin, then relaxed each glass's atoms and volume at 0 K. The melts were cooled under a load, which was chosen to bring six trial glasses near their measured densities. So fast a quench leaves more disorder than a real glass has, and the composition may really crystallise or unmix.", "cell": "Number 6 of 6. One cell's values scatter about the glass's.", "atoms_in_the_cell": {"Ge": 26, "Si": 39, "Te": 35}, "structure": {"method": "A learned potential's quench, last relaxed in r²SCAN+rVV10 by our DFT code.", "cubic_cell_side_angstrom": 14.201, "positions_angstrom": {"Ge": [[2.35, 10.38, 7.32], [10.25, 12.43, 13.78], [2.24, 8.65, 9.01], [4.1, 13.76, 6.35], [7.09, 0.25, 0.12], [1.91, 8.21, 13.83], [10.64, 0.59, 0.21], [4.96, 0.55, 4.21], [7.21, 1.73, 4.38], [5.12, 10.03, 11.2], [8.37, 3.02, 6.21], [12.48, 1.19, 12.95], [0.38, 10.46, 2.62], [4.12, 7.0, 9.04], [11.91, 10.04, 8.3], [12.88, 10.28, 5.91], [6.04, 8.19, 9.85], [11.64, 11.71, 4.22], [6.96, 1.39, 10.01], [7.93, 13.14, 2.03], [3.75, 0.53, 12.05], [0.25, 3.46, 7.36], [5.46, 2.94, 8.95], [0.96, 3.39, 12.08], [5.49, 11.82, 9.52], [3.65, 1.67, 7.69]], "Si": [[1.6, 1.2, 11.3], [8.38, 5.8, 8.46], [6.22, 10.83, 13.24], [10.02, 2.62, 9.83], [8.74, 1.92, 13.73], [7.81, 6.7, 10.5], [12.82, 7.8, 0.73], [4.59, 2.6, 12.95], [3.64, 5.69, 11.0], [7.27, 4.8, 11.73], [8.34, 3.8, 0.95], [5.46, 1.79, 0.82], [7.45, 5.61, 13.92], [12.72, 10.09, 0.99], [11.82, 3.25, 2.72], [7.63, 9.45, 0.36], [3.31, 13.57, 14.13], [5.17, 3.97, 11.11], [4.74, 11.88, 0.62], [7.12, 9.22, 7.96], [8.91, 7.53, 13.88], [13.27, 3.31, 13.56], [5.42, 6.34, 0.65], [11.79, 3.98, 4.94], [9.02, 11.17, 1.22], [7.0, 12.94, 12.49], [0.46, 11.7, 6.72], [8.38, 2.7, 11.52], [6.64, 3.09, 2.4], [10.86, 10.37, 2.41], [10.43, 4.66, 1.45], [6.72, 4.39, 7.48], [11.07, 0.99, 2.55], [9.05, 0.27, 3.66], [4.43, 11.58, 7.35], [5.61, 13.82, 10.83], [10.67, 6.98, 1.27], [14.1, 8.07, 5.85], [3.55, 6.42, 13.27]], "Te": [[0.24, 13.73, 12.6], [9.49, 4.99, 4.67], [0.44, 7.74, 2.53], [1.36, 0.92, 8.81], [9.67, 12.85, 5.5], [10.18, 8.16, 3.46], [13.15, 12.37, 8.63], [12.29, 1.97, 6.32], [9.68, 8.05, 11.52], [13.02, 13.61, 3.0], [5.9, 8.48, 1.97], [5.81, 9.99, 5.95], [11.15, 4.58, 13.08], [10.69, 4.8, 8.77], [3.17, 1.05, 1.77], [14.13, 3.44, 1.72], [2.24, 11.28, 0.51], [2.39, 8.53, 5.43], [1.38, 4.99, 10.12], [2.71, 4.06, 13.97], [2.47, 9.77, 11.41], [8.9, 0.82, 8.35], [5.66, 12.25, 3.05], [13.91, 5.47, 5.25], [2.48, 3.13, 5.86], [9.3, 13.2, 11.49], [4.92, 6.04, 6.73], [12.17, 10.94, 12.9], [8.92, 7.78, 6.98], [13.92, 7.09, 12.78], [8.01, 11.33, 8.96], [4.9, 4.93, 2.78], [12.24, 1.57, 10.37], [13.88, 7.94, 8.53], [1.64, 13.49, 5.35]]}}, "density": {"method": "The volume that VASP's r²SCAN+rVV10 gave after the learned potential's quench.", "known_error": "It was about 4% under the measured density in 32 chalcogenide glasses and films.", "g_per_cm3": 4.32}, "thermal_conductivity": {"method": "Calculated by the harmonic theory of Allen and Feldman, in r²SCAN+rVV10 without spin, by our plane-wave PAW DFT code. That relaxed the cell's atoms again at its volume, to 0.003 eV/Å, and found its force constants by perturbation theory, at 300 eV and Γ. They were interpolated to 4×4×4 wavevectors. The long-ranged forces of the Born charges are left out in this cell, where the filled and empty levels at that k-point, which may be a defect's, lie within 0.5 eV, and the levels there are smeared by 0.05 eV. A mode's diffusivity sums its couplings to the others by the heat flux, and we gave that sum's delta function a Gaussian's standard deviation of 0.53 meV, which is four spacings of the lower half of the modes. The modes have Bose–Einstein statistics, and the structure is frozen at every temperature. Anharmonicity, the long free paths of sound waves, any electrons' heat and a film's interfaces are left out.", "known_error": "It usually reads low, and it failed its check on changes. For about 35 chalcogenide glasses and films at room temperature, it gave a median of about 0.75 of the measured value, and 0.6 to 1.15 for eight in ten. Most bulk selenides read about 0.7, as did Ge₂Sb₂Te₅, the best-measured film, while one laboratory's films and two Te-rich glasses mostly read high. It followed the changes among bulk Ge–Ga–Se glasses, but among like tellurides it did worse than assuming none. Other temperatures are unchecked, and many such glasses soften or crystallise below 600 K.", "at_300_k_w_per_m_k": 0.175, "along_x_y_and_z_at_300_k_w_per_m_k": [0.157, 0.209, 0.159], "by_temperature_w_per_m_k": {"100 K": 0.147, "150 K": 0.162, "200 K": 0.169, "250 K": 0.172, "300 K": 0.175, "400 K": 0.177, "500 K": 0.178, "600 K": 0.179}}, "run_times": ["r²SCAN+rVV10 relaxation, perturbation theory and Allen–Feldman sums in our DFT code (100 atoms): 665 s on 16 vCPUs (AMD EPYC)."]}